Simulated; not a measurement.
{"formula": "CaSnS2", "space_group": "P2_1/m", "property": "Seebeck coefficient against doping and temperature", "of": {"carriers": "holes"}, "method": {"name": "Boltzmann equation at a constant relaxation time, on r²SCAN's bands with spin–orbit coupling and without rVV10", "program": "The DFT code and BoltzTraP2 26.3.1", "known_error": "In our tests on 18 doped crystals with gaps under 1 eV in r²SCAN, it missed 76 measured coefficients by 24 μV/K in the median, and nine in ten by under 100. Our checks add no k-points between the lines that a note describes, so a value can occasionally be off by several times what they show, above all where many bands cross near an edge, as in a supercell."}, "notes": ["Each mass is that of one parabolic band with as many holes and the same conductivity or Seebeck coefficient. Those are of the holes alone, and count the undoped crystal's own among them.", "While one sign of carrier conducts, the coefficient depends on how the relaxation time changes with energy, and not on its length. The second set of values has scattering in proportion to the density of states, which in doped crystals missed measurements by more, nearly always falling short, and sometimes had the wrong sign.", "Doping only moves the Fermi level in the static crystal's bands, which is crude at 10²¹ per cm³. Phonon drag and polarons are left out, and whether the crystal can be so doped or so heated isn't calculated."], "caution": "Some of these results are doubtful; see the notes after them.", "values": {"net_doping_per_cm3": [1e+18, 1e+19, 1e+20, 1e+21], "seebeck_coefficient_microvolt_per_K": {"300 K": [370, 174, 30, null], "600 K": [433, 237, 72, null], "900 K": [337, 287, 125, null]}, "seebeck_coefficient_with_scattering_by_density_of_states_microvolt_per_K": {"300 K": [355, 161, 11, null], "600 K": [411, 215, 25, null], "900 K": [292, 245, 53, null]}, "seebeck_coefficient_by_axis_microvolt_per_K": {"best conducting": {"300 K": [372, 177, 35, null], "600 K": [438, 243, 78, null], "900 K": [354, 293, 129, null]}, "second": {"300 K": [366, 170, 23, null], "600 K": [426, 230, 63, null], "900 K": [344, 279, 119, null]}, "third": {"300 K": [356, 164, 28, null], "600 K": [383, 228, 54, null], "900 K": [-382, 213, 92, null]}}, "conductivity_over_relaxation_time_1e18_per_ohm_m_s": {"300 K": [0.16, 1.6, 12, null], "600 K": [0.14, 1.4, 11, null], "900 K": [0.17, 1.2, 9.4, null]}, "conductivity_over_relaxation_time_by_axis_1e18_per_ohm_m_s": {"best conducting": {"300 K": [0.26, 2.6, 21, null], "600 K": [0.24, 2.4, 19, null], "900 K": [0.3, 2.1, 17, null]}, "second": {"300 K": [0.22, 2.1, 14, null], "600 K": [0.19, 1.8, 12, null], "900 K": [0.21, 1.5, 11, null]}, "third": {"300 K": [0.0021, 0.02, 0.13, null], "600 K": [0.0018, 0.017, 0.12, null], "900 K": [0.0087, 0.014, 0.095, null]}}, "undoped_seebeck_coefficient_microvolt_per_K": {"300 K": 188, "600 K": 125, "900 K": 94}, "undoped_seebeck_coefficient_with_scattering_by_density_of_states_microvolt_per_K": {"300 K": -255, "600 K": 8, "900 K": 63}, "undoped_seebeck_coefficient_by_axis_microvolt_per_K": {"best conducting": {"300 K": 307, "600 K": 176, "900 K": 122}, "second": {"300 K": 200, "600 K": 149, "900 K": 122}, "third": {"300 K": -1027, "600 K": -608, "900 K": -468}}, "undoped_conductivity_over_relaxation_time_1e18_per_ohm_m_s": {"300 K": 1e-05, "600 K": 0.0096, "900 K": 0.11}, "undoped_conductivity_over_relaxation_time_by_axis_1e18_per_ohm_m_s": {"best conducting": {"300 K": 1.6e-05, "600 K": 0.015, "900 K": 0.19}, "second": {"300 K": 1.4e-05, "600 K": 0.012, "900 K": 0.14}, "third": {"300 K": 1.7e-06, "600 K": 0.0015, "900 K": 0.016}}, "undoped_carriers_of_each_sign_per_cm3": {"300 K": 37000000000000.0, "600 K": 3.9e+16, "900 K": 5.5e+17}, "fermi_level_below_the_valence_band_top_eV": {"300 K": [-0.05, 0.02, 0.21, null], "600 K": [-0.15, -0.02, 0.19, null], "900 K": [-0.26, -0.09, 0.15, null]}, "conductivity_mass_in_electron_masses": {"300 K": [0.18, 0.18, 0.24, null], "600 K": [0.2, 0.2, 0.27, null], "900 K": [0.23, 0.24, 0.3, null]}, "seebeck_mass_in_electron_masses": {"300 K": [0.38, 0.35, 0.22, null], "600 K": [0.32, 0.31, 0.27, null], "900 K": [0.31, 0.31, 0.34, null]}, "highest_power_factor_over_relaxation_time_1e10_W_per_m_K2_s": {"300 K": 7.4, "600 K": 21, "900 K": 38}, "doping_at_that_power_factor_per_cm3": {"300 K": 7e+20, "600 K": 8e+20, "900 K": 9e+20}, "seebeck_coefficient_at_that_power_factor_microvolt_per_K": {"300 K": 44, "600 K": 71, "900 K": 93}, "with_a_coefficient_of_at_least_100_microvolt_per_K": {"highest_power_factor_over_relaxation_time_1e10_W_per_m_K2_s": {"300 K": 4.7, "600 K": 8.8, "900 K": 33}, "doping_at_that_power_factor_per_cm3": {"300 K": 1e+19, "600 K": 2e+19, "900 K": 6e+20}, "seebeck_coefficient_at_that_power_factor_microvolt_per_K": {"300 K": 171, "600 K": 171, "900 K": 100}}, "gap_of_these_bands_eV": 0.61}, "structure": {"cell": {"a": 4.143, "b": 4.018, "c": 11.428, "beta": 95.87}, "sites": [["Ca", "2e", 0.2125, 0.25, 0.3777], ["Sn", "2e", 0.3073, 0.25, 0.8788], ["S", "2e", 0.1053, 0.25, 0.1388], ["S", "2e", 0.2886, 0.25, 0.6279]], "relaxed_in": "r²SCAN+rVV10", "starting_structure": "a calculated one from the Open Quantum Materials Database"}, "ground_state": {"method": "r²SCAN+rVV10", "program": "dft", "energy_above_hull_meV_per_atom": 51, "magnetic_order": "none"}, "notes_on_the_results": {"notes": ["The undoped crystal's own electrons and holes change the coefficient by 10 μV/K or more up to 10¹⁸ per cm³ at 900 K, and the second set's often at heavier doping and lower temperature too. Those values hang on the gap, and on giving electrons and holes the same relaxation time. r²SCAN usually makes a gap too narrow. HSE06 gives these bands a gap of 0.81 eV.", "The bands have a gap of 0.61 eV, against a gap of 0.64 eV without spin–orbit coupling.", "Within 0.3 eV of their top, the valence bands have maxima at the zone-boundary point k = (0.5, 0, −0.5) (one valley). Here k is in the reciprocal axes of the conventional cell. Valleys with a barrier of under 15 meV between them count as one. Where two bands cross, the interpolation can make the crossing look like a valley.", "The sums count the calculated bands' states within 1.2 eV of the band edges, with BoltzTraP2's limit on the Fermi function's argument (fd._FD_XMAX) set to 60. For the second set, our script finds the mean squared velocity at each energy in bins of 0.005 meV, on up to eight randomly shifted k-meshes.", "BoltzTraP2 interpolated the bands from 1,344 k-points that symmetry leaves distinct, and misses further points near the edges by about 1 meV. The crystal's lattice planes lie up to 11.4 Å apart, so each k-point near a band edge was put on a line of 16 across the zone, at right angles to those planes. As a check, the sums were repeated with lines of half as many, and with a Fourier series that is smoother from one line to the next, each time with other random shifts. That changes the given tables of Seebeck coefficients and conductivities by 4% or less, with a coefficient's size taken as at least 86 μV/K and at most 500.", "The undoped values hang on the gap, and the coefficient above all on the assumption that electrons and holes have the same relaxation time. At 300 K the two sets disagree even in its sign, so the bands alone don't settle it. At 300 and 600 K they hold only for a perfect crystal, since a real one's defects can outnumber so few carriers.", "A null Seebeck coefficient at one doping is where the Fermi level would lie over 0.5 eV beyond the gap, which wasn't calculated.", "The values without an axis are for grains of all orientations side by side. In so low a symmetry the axes are the conductivity's principal ones, which are found anew at each doping and temperature. It can conduct under 5% as well along the third as it does at best, so the coefficient there is of little use, and a few carriers of the other sign can set it.", "The highest power factor is sought among the dopings of 10¹⁷ to 10²¹ per cm³ that give the coefficient the carriers' own sign, and leave the Fermi level within 0.5 eV of the gap. At 300, 600 and 900 K it is still rising at one of those limits. At 300, 600 and 900 K its coefficient is under 100 μV/K in size, so the carriers' own conduction of heat would leave a poor thermoelectric.", "The remaining notes are on the crystal's structure and ground state.", "Another structure of this formula, one built by analogy with a form of BaSnS₂, in space group P2_1/c, lies 9 meV per atom below the crystal.", "At its size, the gap in r²SCAN+rVV10 is typically 20 to 40% too narrow, by our tests, and can be under half the real one."]}, "run_times": {"this_property": ["r²SCAN single point, 2 runs (8 atoms): 6 s (50 k-points) and 12 s (196 k-points) on 4 vCPUs (AMD EPYC).", "r²SCAN single point with band energies (8 atoms, 120 k-points, bands at 200 k-points): 8 s on 16 vCPUs (AMD EPYC).", "r²SCAN single point with band energies (8 atoms, 120 k-points, bands at 21 k-points): 14 s on 4 vCPUs (AMD EPYC).", "r²SCAN+SOC single point with band energies, 4 runs (8 atoms, 100 k-points): from 13 s (bands at 82 k-points) to 35 s (bands at 141 k-points) on 16 vCPUs (Intel Xeon), summing to 89 s.", "r²SCAN+SOC single point with band energies, 5 runs (8 atoms, 100 k-points): from 2.2 min (bands at 204 k-points) to 4.2 min (bands at 203 k-points) on 4 vCPUs (Intel Xeon), summing to 16 min.", "BoltzTraP2, band interpolation and Boltzmann transport, 3 runs (8 atoms, 5 bands): from 29 s (700 irreducible k-points) to 56 s (1,344 irreducible k-points) on 4 vCPUs (AMD EPYC), summing to 2.1 min.", "BoltzTraP2, band interpolation and search for valleys (8 atoms, 5 bands, 334 irreducible k-points): 13 s on 4 vCPUs (AMD EPYC).", "Together these used 1.7 vCPU-hours."]}}